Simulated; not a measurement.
{"formula": "Ca2InNbO6", "space_group": "P2_1/c", "property": "the electronic and static permittivities, Born charges and optical vibrations at Γ", "method": {"name": "the dielectric response, starting from the crystal as relaxed in r²SCAN+rVV10", "program": "our DFT code", "run_in": "r²SCAN+rVV10", "as_run": ["Our DFT code calculated the response to a field by perturbation theory in r²SCAN, and the vibrations at Γ from displacements in r²SCAN+rVV10, for the relaxed crystal."], "by_quantity": ["birefringence: r²SCAN, of the electrons alone, at long wavelengths; in size", "electronic permittivity: r²SCAN", "refractive index: r²SCAN, of the electrons alone, at long wavelengths"], "in_general": "Perturbation theory gives the electronic permittivity and, except in most magnets, the Born charges. Where it can't take the ground state's functional, another stands in. Harmonic vibrations give the ions' part. Against measurements, r²SCAN's electronic permittivity was typically 5% off (HSE06's 2%), at worst 31% high or 66% low, and the top frequency 3%. Across 120 crystals, r²SCAN's static permittivity was typically 4% off below 20, and 21% above. Our DFT code gives the electrons' response and force constants. A repeat uses VASP. Our own scripts take slopes where runs give only forces or Berry phases, impose symmetry and sum rules, find the modes, and apply Gonze and Lee's formulas."}, "notes": ["Our DFT code calculated the response to a field by perturbation theory in r²SCAN, and the vibrations at Γ from displacements in r²SCAN+rVV10, for the relaxed crystal."], "structure": {"cell": {"a": 5.495, "b": 5.71, "c": 9.63, "beta": 124.97}, "sites": [["Ca", "4e", 0.2623, -0.0561, 0.7475], ["In", "2a", 0, 0, 0], ["Nb", "2d", 0.5, 0, 0.5], ["O", "4e", 0.1539, -0.0408, 0.2607], ["O", "4e", 0.2591, 0.1894, 0.5519], ["O", "4e", 0.3748, 0.7116, 0.5599]], "relaxed_in": "r²SCAN+rVV10", "starting_structure": "a measured one from the Crystallography Open Database"}, "values": {"electronic_permittivity": "4.38 (in r²SCAN)", "static_permittivity": 25.3, "refractive_index": "2.093 (in r²SCAN)", "birefringence": "0.028 (in r²SCAN)", "lowest_optical_vibration_at_Γ_in_cm⁻¹": 97, "highest_vibration_at_Γ_without_the_longitudinal_shift_in_cm⁻¹": 781, "highest_vibration_at_Γ_with_the_longitudinal_shift_in_cm⁻¹": 781}, "notes_on_the_results": {"notes": ["Electronic permittivity ε∞, with the ions held: 4.43 along b, and from 4.31 to 4.40 in the plane of a and c, with a mean of 4.38. Well below the gap and above the vibrations, the mean gives a refractive index of 2.093, and the birefringence is 0.028.", "Born charges in e, as means over directions: Ca +2.43 (principal values +2.25, +2.38 and +2.65), In +3.95, Nb +6.70, O1 −2.58 (principal values −4.06, −2.00 and −1.68), O2 −2.57 (principal values −4.05, −1.89 and −1.77), O3 −2.60 (principal values −4.21, −1.82 and −1.76).", "Static permittivity, with the ions free and the cell held: 22.1 along b, and from 21.8 to 32.2 in the plane of a and c, with a mean of 25.3. Of the 21.0 that the ions add to the mean, 2.90 comes from the vibration at 107 cm⁻¹ (kinetic energy 40% In, 36% O and 20% Nb), 2.68 from that at 203 cm⁻¹ (52% O, 32% In and 12% Nb) and 2.38 from that at 149 cm⁻¹ (37% Ca, 29% In and 28% O). The polar vibrations' mean frequency, weighted by what each adds and taken over inverse squares, is 178 cm⁻¹.", "Optical vibrations at Γ, without the longitudinal shift, run from 97 to 781 cm⁻¹, and number 57. The lowest one's kinetic energy is 30% Nb, 29% O, 27% In and 14% Ca, and the highest one's 100% O. With the field that a long polar wave brings, the polar vibrations reach 744 cm⁻¹ at most, so the highest frequency is still the 781 of one that isn't polar."]}, "run_times": {"this_calculation": ["Our DFT code, r²SCAN+rVV10 finite-difference Γ-point phonons with their ground state (20 atoms, 36 k-points): 18 min on 16 vCPUs (AMD EPYC).", "Our DFT code, r²SCAN DFPT permittivity and Born charges with their ground state (20 atoms, 36 k-points, 144-point k-mesh for the field's response in a reduced basis): 87 s on 16 vCPUs (AMD EPYC).", "Together these used 5.1 vCPU-hours."]}}